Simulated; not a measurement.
{"formula": "SmZrF7", "space_group": "P2_1", "property": "piezoelectric response", "method": {"name": "r²SCAN, from the Berry phases and stresses of strained cells, the Born charges and the vibrations at Γ, at 0 K", "program": "our DFT code", "known_error": "In our tests of r²SCAN on three crystals like wurtzite, d₃₃ was 2 to 20% from the measured one, and a soft crystal's coefficients, or those whose electrons' and atoms' parts largely cancel, can be much further off; none of those tests used our PAW files with 4f in the core."}, "notes": ["The coefficients are the independent ones of one domain, in Voigt's notation, with x along a and y in the plane of a and b. e is for a held strain, and d for a free crystal. Both change sign in the inverted crystal.", "The remaining notes are on the crystal's structure and ground state.", "Sm is calculated as trivalent, with its 4f electrons held in the core, so their moment and levels are left out. Its PAW file is pslibrary's, regenerated with an added f projector that was set by agreement with VASP.", "Sm's empty 4f level may really lie below the conduction band, and narrow the gap.", "The gap in r²SCAN is usually too narrow, unless a real 4f level lies inside it."], "caution": "Some of these results are doubtful; see the notes after them.", "structure": {"cell": {"a": 6.164, "b": 5.81, "c": 8.331, "beta": 102.7}, "sites": [["Sm", "2a", 0.155, 0, 0.1873], ["Zr", "2a", 0.3128, 0.9908, 0.7249], ["F", "2a", 0.0666, 0.2231, 0.711], ["F", "2a", 0.0526, 0.3098, 0.0247], ["F", "2a", 0.1014, 0.7215, 0.7088], ["F", "2a", 0.2637, -0.0015, 0.4786], ["F", "2a", 0.3579, 0.9856, 0.9715], ["F", "2a", 0.4484, 0.2519, 0.2676], ["F", "2a", 0.4418, 0.728, 0.2551]], "relaxed_in": "r²SCAN", "starting_structure": "a measured one from the Crystallography Open Database"}, "values": {"largest_longitudinal_e_C_per_m2": 0.27, "largest_longitudinal_d_pC_per_N": null, "largest_shear_d_pC_per_N": null, "size_of_hydrostatic_d_pC_per_N": null, "largest_longitudinal_g_mV_m_per_N": null, "largest_thickness_coupling_k2_percent": 0.7, "largest_shear_thickness_coupling_k2_percent": null, "largest_clamped_film_e31f_C_per_m2": 0.12, "largest_harvesting_figure_GPa": 0.23, "e_C_per_m2": {"e14": -0.04, "e16": 0.23, "e21": 0.12, "e22": 0.17, "e23": 0.03, "e25": -0.05, "e34": 0.01, "e36": 0.02}, "d_pC_per_N": null, "elastic_constants_GPa": {"C11": 98.4, "C12": 60.7, "C13": 25.5, "C22": 68.0, "C23": 17.4, "C33": 133, "C44": 23.6, "C55": 21.9, "C66": 76.2, "C15": 6.1, "C25": 10.8, "C35": -7.7, "C46": 2.8}}, "ground_state": {"method": "r²SCAN", "program": "our DFT code", "energy_above_hull_meV_per_atom": 27, "magnetic_order_without_4f_moments": "none"}, "notes_on_the_results": {"notes": ["Strain coefficients, for a free crystal, as calculated but too unsure to count: d₁₄ = −1.9, d₁₆ = 3.1, d₂₁ = −1.1, d₂₂ = 4.3, d₂₃ = −0.4, d₂₅ = −4.4, d₃₄ = 0.4 and d₃₆ = 0.3 pC/N.", "The longitudinal e is largest in size along (x, y, z) = (−0.70, −0.70, 0.09), at −0.27 C/m². Of that, +0.01 comes from the electrons with the atoms held, and −0.28 from the atoms' shifts.", "A plate's most nearly longitudinal thickness vibration has a coupling k² of up to 0.7%, with the plate's normal along (x, y, z) = (−0.74, 0.66, 0.16). Along it, the static permittivity with the cell held is 7.8, and the stiffness against stretching is 140 GPa. A shear thickness vibration's k² is too unsure to count as a result, since a small error in the forces would change it by more than a quarter.", "In a film that its substrate holds in the plane, the transverse coefficient e₃₁,f, which is the charge on its faces for a stretch in the plane, is up to 0.12 C/m² in size, with the film's normal along (x, y, z) = (0.48, 0.68, 0.56). With that normal, e₃₁,f is +0.12 C/m² for a stretch along (x, y, z) = (−0.40, −0.40, 0.83), against −0.03 for one across that. Of the +0.12, −0.01 comes from the electrons with the atoms held, and +0.13 from the atoms' shifts, to which the vibration at 33 cm⁻¹ (97% F, by kinetic energy) gives +0.09. The harvesting figure e₃₁,f²/ε is up to 0.23 GPa, with the normal along (x, y, z) = (0.48, 0.66, 0.58), where the film's relative permittivity is 7.1.", "The strain coefficients d are too unsure to count one by one, since together they would change by more than a quarter with C₁₁, C₂₂, … C₆₆ each 1 GPa stiffer and the vibrations stiffer by their likely error. Most of that change comes from the vibrations, the lowest of which is at 33 cm⁻¹. So stiffened, the largest longitudinal d would be 2.5 pC/N, a plate's largest voltage coefficient g would be 38.0 mV m/N and the largest shear coefficient would be 3.2 pC/N. The hydrostatic coefficient is too unsure to count as a result, since a small error in the forces would change it by more than a quarter. The least principal strain coefficient for a field along the polar axis is too unsure to count as a result, since a small error in the forces would change it by more than a quarter.", "Those oversensitive figures came out as follows: the shear k² 1.0%, the largest longitudinal d 4.3 pC/N, a plate's largest g 62.1 mV m/N, the largest shear coefficient 5.6 pC/N, the hydrostatic coefficient 2.9 pC/N and the least principal strain coefficient −2.9 pC/N.", "The remaining notes are on the crystal's structure and ground state.", "Another structure of this formula, one from the Materials Project in space group P2_1/c, lies 5 meV per atom below the crystal."]}, "run_times": {"this_property": ["Our DFT code, r²SCAN DFPT Γ-point phonons, permittivity and Born charges with their ground state (18 atoms, 36 k-points): 78 s on one H100 GPU.", "Our DFT code, r²SCAN single point with Berry-phase polarisation, 5 runs (18 atoms, 60 k-points): 24 to 28 s each on 4 vCPUs (AMD EPYC), summing to 2.2 min.", "Our DFT code, r²SCAN single point with Berry-phase polarisation, 4 runs (18 atoms, 60 k-points): 13 to 15 s each on 16 vCPUs (AMD EPYC), summing to 58 s.", "Together these used 24 vCPU-minutes and 78 s of an H100."]}}